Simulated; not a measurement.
{"formula": "NaVF3", "space_group": "Pnma", "property": "electric field gradients and quadrupole couplings", "method": {"name": "r²SCAN+U (U = 1 eV on V)", "program": "dft", "known_error": "In our tests on 74 crystals, none a known magnet or with a U, 83 quadrupole couplings lay typically 10% from the measured ones, but small ones can be far off, and in four salts with nearly degenerate d orbitals Fe's Mössbauer splittings were mostly 1.6 to 3 times too large."}, "notes": ["The gradients are for atoms at rest. Vzz is the tensor's principal value of largest size. A coupling is the size of eQVzz/h, for the isotope's tabulated quadrupole moment Q (Stone, IAEA, INDC(NDS)-0833, 2021). A site's number counts its element's sites in the structure's order.", "The gradients are those of the magnetic state, whose order, uneven filling of the orbitals or slight distortion can give a site a gradient or an asymmetry that the structure's symmetry forbids. Where it makes a site's atoms differ, the largest is given. An NQR line leaves out the hyperfine field of that order, which would split it.", "The remaining notes are on the crystal's structure and ground state.", "In our tests on five chlorides and bromides, the gap in r²SCAN with a U was up to 1.5 eV too narrow. We have tested no fluoride, whose gap may be several eV too narrow.", "r²SCAN+U can choose the wrong magnetic order, or give one to a crystal that really has none."], "caution": "The crystal's structure or ground state is in some doubt; see the notes after the results.", "values": {"sites": {"Na": {"Vzz_1e21_V_per_m2": -0.76, "asymmetry": 0.54, "Vzz_axis": "at 73° to its shortest bond (to F)", "isotope": "23Na", "quadrupole_coupling_size_MHz": 1.91, "highest_NQR_line_MHz": 1.0}, "V": {"Vzz_1e21_V_per_m2": 0.39, "asymmetry": 0.22, "isotope": "51V", "quadrupole_coupling_size_MHz": 0.488, "highest_NQR_line_MHz": 0.104}, "F1": {"Vzz_1e21_V_per_m2": 5.77, "asymmetry": 0.21}, "F2": {"Vzz_1e21_V_per_m2": 5.97, "asymmetry": 0.12}}}, "structure": {"cell": {"a": 5.692, "b": 7.844, "c": 5.451}, "sites": [["Na", "4c", 0.0613, 0.25, 0.4822], ["V", "4a", 0, 0, 0], ["F", "4c", 0.4481, 0.25, 0.6193], ["F", "8d", 0.196, 0.5625, 0.6912]], "relaxed_in": "r²SCAN+U (U = 1 eV on V)", "starting_structure": "a calculated one from the Alexandria database"}, "ground_state": {"method": "r²SCAN+U", "program": "dft", "energy_above_hull_meV_per_atom": 0, "magnetic_order": "antiferromagnetic"}, "notes_on_the_results": {"notes": ["The remaining notes are on the crystal's structure and ground state.", "In rougher runs, whose k-points may differ, another magnetic order lies only 2.2 meV per V above the one that is given, and has a gap in r²SCAN+U that is about 0.3 eV narrower."]}, "run_times": {"this_property": ["r²SCAN+U single point with electric field gradients (20 atoms, 150 k-points, spin-polarised): 37 s on 16 vCPUs (Intel Xeon)."]}}